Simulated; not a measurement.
{"formula": "NaGaTe2", "space_group": "I4/mcm", "property": "lattice thermal conductivity", "of": {"temperature_K": 300}, "method": {"name": "the phonons' Boltzmann equation with three-phonon, four-phonon and isotope scattering, and wave-like tunnelling between branches, on forces from r²SCAN+rVV10", "program": "The DFT code, phono3py 4.13 and FourPhonon 1.3, with our own scripts for the force constants", "known_error": "In our test of r²SCAN near 300 K on 7 crystals with such strongly damped phonons, it was typically a factor of 1.4 from the measured value, and mostly too low."}, "notes": ["The crystal is taken as perfectly ordered, and any mixing of its elements on one kind of site, as in a solid solution, would usually lower the conductivity, and greatly if their masses differ widely.", "The conductivity is a mean over directions, for the perfect lattice as it is at 0 K, whether or not that survives to this temperature.", "The force constants were fitted to the forces in 90 randomly displaced supercells, with Born charges found by perturbation theory with r²SCAN.", "The strongest bonds set the cubic forces' share, which says little of a loosely held atom.", "The carriers' medians are weighted by the heat that each mode carries, and that of the free path needn't be the product of the other two. These medians follow whichever modes still carry the heat, so more scattering can raise them.", "The carriers' speed along a direction is only its part that way, and the figures that name no direction are of the mean.", "Branches are counted from the lowest at each wavevector.", "The phonons' mesh has 1,458 wavevectors, and a listed mode's share of the heat is that of all its equivalent wavevectors together. The modes nearest Γ also stand for the longer waves that the mesh misses, so their shares, and those of the lowest frequencies, depend on the mesh. The four-phonon rates are sampled at random, so the lifetime and share of a mode that is scattered mostly that way can be far off.", "Tunnelling between branches is in the conductivity, and is left out of the shares of the heat and of the medians.", "Wavevectors q are in the reciprocal axes of the conventional cell.", "The values leave out spin–orbit coupling."], "caution": "Some of these results are doubtful; see the notes after them.", "structure": {"cell": {"a": 8.159, "c": 6.807}, "sites": [["Na", "4a", 0, 0, 0.25], ["Ga", "4b", 0, 0.5, 0.25], ["Te", "8h", 0.1755, 0.6755, 0]], "relaxed_in": "r²SCAN+rVV10", "starting_structure": "a calculated one from the Materials Project"}, "values": {"conductivity_W_per_m_K": 1.1, "conductivity_by_axis_W_per_m_K": {"a": 0.57, "b": 0.57, "c": 2.1}, "isotopically_pure_conductivity_W_per_m_K": 1.1, "conductivity_in_100_nm_grains_W_per_m_K": 0.93, "conductivity_by_axis_within_one_100_nm_grain_W_per_m_K": {"a": 0.5, "b": 0.5, "c": 1.8}, "frequency_below_which_heat_is_carried_in_100_nm_grains_cm-1": {"50%": 54, "90%": 201}, "percent_of_heat_by_the_lowest_three_branches_in_100_nm_grains": 53, "lattice_thermal_diffusivity_mm2_per_s": 0.76, "isochoric_heat_capacity_MJ_per_m3_K": 1.42, "heat_carriers": {"median_free_path_nm": 6.4, "median_speed_km_per_s": 1.6, "median_lifetime_ps": 4.0, "percent_of_heat_capacity_that_carries_half_the_heat": 3.0}, "heat_carriers_along_the_best_direction": {"median_speed_km_per_s": 1.5, "median_lifetime_ps": 3.8, "percent_of_heat_capacity_that_carries_half_the_heat": 2.7}, "heat_carriers_along_the_worst_direction": {"median_speed_km_per_s": 1.2, "median_lifetime_ps": 4.7, "percent_of_heat_capacity_that_carries_half_the_heat": 0.82}, "frequency_below_which_heat_is_carried_cm-1": {"50%": 44, "90%": 199}, "percent_of_heat_by_frequency_cm-1": {"0 to 25": 26, "25 to 50": 28, "50 to 75": 15, "75 to 100": 7, "100 to 125": 3, "125 to 150": 3, "150 to 175": 0, "175 to 200": 7, "200 to 225": 8, "over 225": 1}, "percent_of_heat_by_branch": {"1": 13, "2": 18, "3": 27, "4": 3, "5": 2, "6": 2, "7 to 24": 35}, "modes_that_carry_the_most_heat": [{"branch": 3, "at": "q = (1/9, 0, 1/9)", "equivalent_wavevectors": 8, "frequency_cm-1": 23, "speed_km_per_s": 3.5, "lifetime_ps": 20, "percent_of_heat": 4.3}, {"branch": 3, "at": "q = (0, 0, 1/9)", "equivalent_wavevectors": 2, "frequency_cm-1": 22, "speed_km_per_s": 3.9, "lifetime_ps": 45, "percent_of_heat": 3.8}, {"branch": 2, "at": "q = (2/9, 1/9, 1/9)", "equivalent_wavevectors": 16, "frequency_cm-1": 23, "speed_km_per_s": 2.1, "lifetime_ps": 16, "percent_of_heat": 1.7}, {"branch": 3, "at": "q = (1/9, 0, 2/9)", "equivalent_wavevectors": 8, "frequency_cm-1": 42, "speed_km_per_s": 3.4, "lifetime_ps": 11, "percent_of_heat": 1.6}, {"branch": 3, "at": "q = (1/9, 1/9, 1/9)", "equivalent_wavevectors": 8, "frequency_cm-1": 26, "speed_km_per_s": 3.0, "lifetime_ps": 11, "percent_of_heat": 1.6}, {"branch": 2, "at": "q = (1/9, 1/9, 1/9)", "equivalent_wavevectors": 8, "frequency_cm-1": 18, "speed_km_per_s": 2.1, "lifetime_ps": 19, "percent_of_heat": 1.2}, {"branch": 2, "at": "q = (1/9, 0, 0)", "equivalent_wavevectors": 4, "frequency_cm-1": 8, "speed_km_per_s": 1.8, "lifetime_ps": 42, "percent_of_heat": 1.2}, {"branch": 1, "at": "q = (1/9, 0, 0)", "equivalent_wavevectors": 4, "frequency_cm-1": 7, "speed_km_per_s": 1.6, "lifetime_ps": 51, "percent_of_heat": 1.1}], "heat_capacity_weighted_anharmonic_linewidth_percent_of_frequency": 5.6, "that_linewidth_without_four_phonon_scattering_percent": 2.8, "cubic_forces_at_classical_thermal_displacements_percent_of_harmonic": 22, "four_phonon_percent_of_heat_carrying_phonons_scattering": 27, "tunnelling_percent_of_conductivity": 10}, "ground_state": {"method": "r²SCAN+rVV10", "program": "dft", "energy_above_hull_meV_per_atom": 0, "magnetic_order": "none"}, "notes_on_the_results": {"notes": ["The conductivity would be 46% higher without four-phonon scattering, and unchanged in the relaxation-time approximation.", "Our own correction for the longest sound waves, which phono3py's mesh samples poorly, gives 7% of the conductivity.", "The grains' walls are taken to scatter every phonon. The conductivity in grains includes 0.11 W/(m K) of tunnelling, which was calculated again with the walls' scattering added to the modes' widths. The values by axis within one grain include tunnelling.", "Tunnelling isn't calculated again for the mean values without four-phonon scattering and with one isotope of each element, but is held at 0.11 W/(m K).", "By the fitted force constants, the lowest optical mode at Γ is 65 cm⁻¹, moving the atoms mostly along c, with 93% of its kinetic energy on Na; and the lowest mode of the waves that double the cell, at q = (1/2, 1/2, 0), is 30 cm⁻¹, moving the atoms mostly perpendicular to c, with 78% of its kinetic energy on Te and 22% on Ga. Under 40 cm⁻¹ the fit can be off by tens of cm⁻¹, and can hide a weak instability. A mode can be low because its atoms are heavy, so these shares needn't show which atom is held most loosely.", "At 300 K its phonons are strongly damped. Heat then also shifts their frequencies, which is left out, and can change the value by a third or more.", "A separate calculation of its harmonic spectrum, by frozen waves, found no imaginary mode at its own wavevectors.", "The remaining notes are on the crystal's structure and ground state.", "An estimate puts this formula's other structure higher. It rests on a stored DFT result in the DFT code's r²SCAN, shifted by a fit to the scale of the DFT code's r²SCAN+rVV10. Only the shift depends on a structure that a learned potential relaxed.", "In r²SCAN+rVV10, a gap as narrow as this crystal's is often half the real one, or less."]}, "run_times": {"this_property": ["Drawing of randomly displaced supercells: 1 s on 4 vCPUs (AMD EPYC).", "r²SCAN+rVV10 single point, 94 runs: from 14 s (24 atoms, 24 k-points) to 68 s (40 atoms, 24 k-points) on 16 vCPUs, summing to 42 min.", "r²SCAN DFPT permittivity and Born charges with their ground state (8 atoms, 192 k-points, further k-points of its own for the field's response): 30 s on 16 vCPUs (AMD EPYC).", "phono3py and FourPhonon, phonon Boltzmann transport with three-phonon scattering and randomly sampled four-phonon processes, after a fit of force constants to given forces (8 atoms, 1,458 three-phonon q-points): 4.2 min on 16 vCPUs (Intel Xeon).", "Together these used 12 vCPU-hours."]}}